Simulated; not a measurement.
{"what": "The least recoil energy that knocks O off a surface, as in sputtering and in the ion step of plasma atomic layer etching", "surface": "bare α-Al₂O₃(0001)", "kick": "It's given to the O atom, along the outward normal.", "series": "Other records change the material, its ending, the modifier, its coverage, the kicked atoms or the angle.", "method": "Born–Oppenheimer molecular dynamics in plane-wave PAW DFT, with r²SCAN in VASP, a cutoff of 400 eV and no dipole correction. It has Γ alone, Gaussian smearing of 0.08 eV, whose free energy it follows, and the PAW files Al and O.", "search": "The kicked atoms are given one common velocity, and the rest start still, at 0 K. Velocity Verlet moves them on VASP's forces, with no thermostat and a time step that keeps each move under about 0.1 Å. As bonds stretch, the electrons are solved again from spin-polarised starts, and a lower state is taken. A trial near the threshold then goes back to about where that state became the lower. The energy that it still gains is added to the outward motion of the kicked atoms and their ligands. A trial ends once the leading atom has turned back, or has come clear, with whatever it carries, by 2.5 Å more than the covalent radii's sum and at least 4 Å, or by 0.8 Å less once it's over the whole slab and pulled by under 0.2 eV/Å. One that does neither in 1.6 ps or 700 steps, or that nears the slab's next image, counts as not leaving. One that is clear counts as leaving if it has energy to spare. That is its kinetic energy along the normal, less the binding that remains and the numerical drift of the total energy, of which a hot molecule, or one with atoms that weren't kicked, is charged only its rise's share. The binding comes from the slab and the fragment calculated apart, each neutral and as it stands. Kicks are tried until one that takes it off and one that doesn't lie within 6%. That assumes that a stronger kick never does less, which can fail where the atom runs into others or can take them with it. Where that seemed likely, a weaker kick was tried too.", "limits": "This is one site and one direction, and counts only the first flight. What leaves is taken to be neutral, and the electrons stay in their lowest state that was found. Their total spin is free to change, which a real flight may be too quick for, and would then cost more. There are no vibrations, which would spread the threshold, and no spin–orbit coupling, which would lower it for a heavy open-shell atom. It isn't the ion energy at which sputtering begins, since an ion passes on only part of its energy, and that has to be turned outwards.", "check_against_measurements": "Three thresholds in r²SCAN were checked against electron-beam damage. A threshold's largest part is the energy to free an atom, which was checked by 24 elements' cohesive energies, without zero-point or spin–orbit terms. In r²SCAN those are a mean of 0.36 eV (6%) off, and the differences between elements 0.51 eV (25%), of which 94% have the right sign. The three thresholds meet the marks that were set beforehand, and those differences miss theirs, of 20%. Neither check has a surface of this sort, so it's unchecked.", "slab": "Al₅₆O₈₄, over 137 Å². The slab was cut from the bulk crystal, with 4 Al–O₃–Al layers, of which the lowest is held. Its back is bare and relaxed. Its lattice is r²SCAN+rVV10's, from our DFT code. Its free atoms were relaxed in r²SCAN in VASP, to a largest force of 0.03 eV/Å.", "threshold_in_r²SCAN": {"eV": 13.8, "between_eV": [13.47, 14.14], "found": "where the spare energy vanishes, by interpolation", "the_O_leaves_just_above_it_as": "O", "ratio_to_the_frozen_removal_energy": 1.47, "note": "After a kick of 13.47 eV, O comes clear, but too slowly along the normal to get away. It then still has 1.0 eV of sideways motion, and wasn't followed further, so it might bounce off, and a kick under this threshold remove it in the end."}, "the_kicked_atoms": {"about": "In r²SCAN, before the kick. Bonds are judged by distance, up to 1.25 times the covalent radii's sum, but none is counted between a compound's cations, and only one for an H on a non-metal. Bader's charges scatter by about 0.1 e between like atoms.", "kicked_mass_Da": 16.0, "depth_of_the_O_under_the_highest_atom_Å": 0.14, "bonds_to_the_rest_Å": {"O–Al": [1.69, 1.8, 1.89]}, "Bader_charges_e": {"the_kicked_O": -1.64, "mean_of_the_atoms_that_hold_it": {"Al": 2.49}}, "the_slab's_gap_on_these_k_points_eV": 5.41}, "frozen_removal_energy": {"about": "The energy to take the kicked atoms far away with every atom frozen, theirs and the slab's, as single points on the r²SCAN structure. The slab and the free atoms are each neutral, and each the lowest that a few starting spins led to. The other methods start from r²SCAN's electronic states, and only rVV10 has long-range dispersion. Nothing relaxes, so it's more than a desorption energy.", "eV": {"r²SCAN": 9.41, "r²SCAN+rVV10": 9.49, "PBEsol": 9.47, "RPBE": 8.45, "HSE06": 8.97}, "the_methods": "agree that it costs energy", "spread_eV": 1.04, "spread_%_of_r²SCAN's": 11.1, "moments_in_r²SCAN_μB": {"free O": 2, "the slab that is left": 0.0}}, "trials_in_r²SCAN": [{"kick_eV": 13.47, "outcome": "O comes clear, but would fall back", "after_fs": 139, "steps_calculated": 91, "highest_rise_Å": 5.45, "kinetic_energy_along_the_normal_eV": 0.04, "binding_that_remains_eV": 0.71, "spare_eV": -0.77, "gained_by_changes_of_spin_state_eV": 0.05, "drift_of_the_total_energy_%_of_the_kick": 0.7}, {"kick_eV": 14.14, "outcome": "O leaves", "after_fs": 85, "steps_calculated": 75, "highest_rise_Å": 5.67, "kinetic_energy_along_the_normal_eV": 1.29, "binding_that_remains_eV": 0.42, "spare_eV": 0.81, "gained_by_changes_of_spin_state_eV": 0.06, "drift_of_the_total_energy_%_of_the_kick": 0.4}, {"kick_eV": 14.33, "outcome": "O leaves", "after_fs": 79, "steps_calculated": 74, "highest_rise_Å": 5.62, "kinetic_energy_along_the_normal_eV": 1.7, "binding_that_remains_eV": 0.37, "spare_eV": 1.29, "gained_by_changes_of_spin_state_eV": 0.02, "drift_of_the_total_energy_%_of_the_kick": 0.3}], "the_slowest_flight_that_left": {"about": "In r²SCAN, after the kick of 14.14 eV. The rise, the kinetic energy and the pull are along the normal, for the centre of mass of the kicked atoms with any ligands that hung on them, less any that have broken away. Their moment is that within the PAW spheres, which hold only part of it.", "columns": ["fs", "rise_Å", "kinetic_energy_eV", "the_cell's_potential_energy_eV", "pull_back_eV_per_Å", "moment_μB"], "rows": [[4.19, 0.54, 12.89, 1.26, 3.92, 0.0], [8.7, 1.07, 10.4, 3.61, 5.16, 0.0], [12.9, 1.52, 8.1, 5.5, 5.08, 0.0], [18.65, 2.04, 6.07, 6.88, 3.16, 0.6], [25.05, 2.56, 4.88, 7.58, 2.11, 1.01], [32.0, 3.06, 3.85, 8.09, 1.96, 1.07], [39.6, 3.55, 2.97, 8.79, 1.66, 1.15], [47.93, 4.02, 2.29, 9.71, 1.23, 1.22], [58.55, 4.54, 1.77, 10.52, 0.75, 1.29], [69.98, 5.04, 1.48, 10.71, 0.42, 1.33], [81.94, 5.53, 1.32, 10.68, 0.26, 1.32]], "hardest_pull_eV_per_Å": 5.25, "at_a_rise_of_Å": 1.25, "as_O_comes_clear": {"angle_from_the_normal_deg": 40, "kinetic_energy_of_its_sideways_motion_eV": 0.89, "kinetic_energy_of_the_slab_eV": 1.35, "largest_move_of_an_atom_of_the_slab_Å": 1.12}}, "least_energy_of_a_particle_that_could_give_the_kick": {"about": "By the kinematics of one elastic head-on collision, from the r²SCAN threshold. They hold only for one direct hit from behind the atom, as by an electron that has crossed a thin foil, and aren't thresholds for a plasma's ions.", "an_ion_eV": {"He": 21.5, "Ne": 14.0, "Ar": 16.9, "Kr": 25.6, "Xe": 35.6}, "an_electron_keV": 92.3}, "tests_of_the_method": {"The frozen removal energy in r²SCAN on a shifted 2×2 mesh": {"eV": 9.43, "difference_eV": 0.02, "difference_%": 0.2}}, "structure": {"about": "In Å, with atoms counted from 0.", "cell": [[12.576, 0.0, 0.0], [-6.288, 10.891, 0.0], [0.0, 0.0, 20.8]], "symbols": ["Al", "Al", "Al", "Al", "Al", "Al", "Al", "O", "O", "O", "O", "O", "O", "O", "O", "O", "O", "O", "O", "O", "O", "O", "O", "O", "O", "O", "O", "O", "Al", "Al", "Al", "Al", "Al", "Al", "Al", "Al", "Al", "Al", "Al", "Al", "Al", "Al", "O", "O", "O", "O", "O", "O", "O", "O", "O", "O", "O", "O", "O", "O", "O", "O", "O", "O", "O", "O", "O", "Al", "Al", "Al", "Al", "Al", "Al", "Al", "Al", "Al", "Al", "Al", "Al", "Al", "Al", "O", "O", "O", "O", "O", "O", "O", "O", "O", "O", "O", "O", "O", "O", "O", "O", "O", "O", "O", "O", "O", "Al", "Al", "Al", "Al", "Al", "Al", "Al", "Al", "Al", "Al", "Al", "Al", "Al", "Al", "O", "O", "O", "O", "O", "O", "O", "O", "O", "O", "O", "O", "O", "O", "O", "O", "O", "O", "O", "O", "O", "Al", "Al", "Al", "Al", "Al", "Al", "Al"], "positions": [[0.001, 0.0, 2.0], [-0.897, 4.668, 2.0], [-1.796, 9.335, 2.0], [3.594, 3.112, 2.0], [2.696, 7.78, 2.0], [8.085, 1.556, 2.0], [7.187, 6.224, 2.0], [-3.37, 9.925, 2.137], [2.019, 3.702, 2.137], [1.121, 8.369, 2.137], [6.511, 2.146, 2.137], [5.612, 6.814, 2.137], [11.002, 0.59, 2.137], [-2.472, 5.258, 2.137], [3.871, 1.453, 2.137], [2.972, 6.121, 2.137], [2.074, 10.788, 2.137], [7.464, 4.565, 2.137], [6.565, 9.233, 2.137], [-0.621, 3.009, 2.137], [-1.519, 7.677, 2.137], [1.299, 1.069, 2.137], [0.401, 5.737, 2.137], [-0.498, 10.404, 2.137], [4.892, 4.181, 2.137], [3.994, 8.848, 2.137], [9.383, 2.625, 2.137], [-4.091, 7.293, 2.137], [0.899, 2.594, 3.002], [0.001, 7.261, 3.002], [5.39, 1.038, 3.002], [4.492, 5.705, 3.002], [3.594, 10.373, 3.002], [8.984, 4.149, 3.002], [-4.49, 8.817, 3.002], [2.696, 0.519, 3.282], [1.797, 5.187, 3.282], [0.899, 9.854, 3.282], [6.289, 3.631, 3.282], [5.391, 8.298, 3.282], [10.78, 2.075, 3.282], [-2.694, 6.742, 3.282], [0.611, 4.045, 4.281], [-0.287, 8.713, 4.281], [5.102, 2.49, 4.281], [4.204, 7.157, 4.281], [9.594, 0.934, 4.281], [8.696, 5.601, 4.281], [-4.778, 10.269, 4.281], [-0.214, 1.618, 4.281], [-1.112, 6.286, 4.281], [4.277, 0.062, 4.281], [3.379, 4.73, 4.281], [2.481, 9.397, 4.281], [7.87, 3.174, 4.281], [6.972, 7.842, 4.281], [2.301, 2.117, 4.281], [1.402, 6.784, 4.281], [6.792, 0.561, 4.281], [5.894, 5.229, 4.281], [4.995, 9.896, 4.281], [10.385, 3.673, 4.281], [-3.089, 8.34, 4.281], [0.001, 0.0, 5.177], [-0.897, 4.668, 5.177], [-1.795, 9.335, 5.177], [3.594, 3.112, 5.177], [2.695, 7.78, 5.177], [8.085, 1.557, 5.177], [7.187, 6.224, 5.177], [0.899, 2.593, 5.583], [0.001, 7.261, 5.583], [5.39, 1.038, 5.583], [4.493, 5.705, 5.582], [3.594, 10.373, 5.582], [8.984, 4.15, 5.582], [-4.49, 8.817, 5.583], [-0.61, 3.216, 6.478], [-1.508, 7.884, 6.478], [3.882, 1.66, 6.478], [2.984, 6.328, 6.478], [8.373, 0.104, 6.478], [7.475, 4.772, 6.478], [6.577, 9.44, 6.478], [1.114, 0.976, 6.478], [0.216, 5.643, 6.478], [-0.682, 10.311, 6.478], [4.708, 4.088, 6.478], [3.809, 8.755, 6.478], [9.199, 2.532, 6.478], [8.301, 7.199, 6.479], [-3.197, 9.812, 6.479], [2.193, 3.589, 6.478], [1.294, 8.256, 6.478], [6.684, 2.033, 6.478], [5.786, 6.701, 6.478], [11.175, 0.477, 6.479], [-2.299, 5.145, 6.478], [2.696, 0.519, 7.478], [1.798, 5.187, 7.477], [0.899, 9.854, 7.477], [6.289, 3.631, 7.478], [5.391, 8.298, 7.478], [10.78, 2.075, 7.477], [-2.694, 6.742, 7.478], [0.001, 0.001, 7.759], [-0.897, 4.668, 7.758], [-1.796, 9.336, 7.759], [3.594, 3.112, 7.758], [2.696, 7.78, 7.758], [8.085, 1.556, 7.758], [7.187, 6.224, 7.759], [2.474, 2.004, 8.623], [1.576, 6.671, 8.622], [6.965, 0.448, 8.623], [6.067, 5.116, 8.623], [5.169, 9.783, 8.623], [-2.017, 3.56, 8.622], [-2.915, 8.227, 8.623], [-4.767, 10.476, 8.623], [0.622, 4.252, 8.622], [-0.276, 8.92, 8.623], [5.114, 2.697, 8.622], [4.215, 7.364, 8.622], [9.605, 1.141, 8.622], [8.707, 5.808, 8.623], [-2.195, 10.86, 8.623], [3.194, 4.636, 8.622], [2.296, 9.304, 8.622], [7.686, 3.081, 8.622], [6.787, 7.748, 8.623], [-0.399, 1.525, 8.623], [-1.297, 6.192, 8.623], [0.899, 2.594, 8.765], [0.001, 7.261, 8.764], [5.391, 1.038, 8.763], [4.492, 5.705, 8.763], [3.593, 10.373, 8.76], [8.984, 4.15, 8.764], [-4.49, 8.817, 8.762]], "held_atoms": [0, 1, 2, 3, 4, 5, 6, 7, 8, 9, 10, 11, 12, 13, 14, 15, 16, 17, 18, 19, 20, 21, 22, 23, 24, 25, 26, 27, 28, 29, 30, 31, 32, 33, 34], "kicked_atoms": [112], "direction_of_the_kick": [0, 0, 1], "moves_of_over_0.2_Å_by_the_end_of_the_trial_at_14.14_eV": {"Al 98": [0.04, -0.15, -0.27], "Al 105": [0.1, 0.13, 0.14], "Al 106": [0.16, -0.11, 0.16], "O 112": [-1.9, 1.02, 5.67], "O 119": [0.17, 0.03, -0.11], "O 120": [0.11, -0.08, 0.21], "O 131": [0.18, 0.11, 0.21], "Al 133": [-0.12, 0.13, 1.1]}}, "run_times": ["r²SCAN relaxation in VASP (140 atoms): 306 s on 32 vCPUs (AMD EPYC).", "single point in VASP (r²SCAN), 7 runs (139 to 140 atoms): 142 to 510 s each on 32 vCPUs (AMD EPYC, Intel Xeon).", "single points of a free atom or molecule in VASP, in several spin states (r²SCAN) (1 atoms): 37 s on 16 vCPUs (AMD EPYC).", "a leg of a r²SCAN trajectory in VASP, 9 runs (140 atoms): 972 to 5,194 s each on 32 vCPUs (AMD EPYC, Intel Xeon).", "single points in VASP (r²SCAN, r²SCAN+rVV10, PBEsol, RPBE), 2 runs (139 to 140 atoms): 144 to 167 s each on 32 vCPUs (AMD EPYC).", "single points of a free atom or molecule in VASP, in several spin states (r²SCAN, r²SCAN+rVV10, PBEsol, RPBE) (1 atoms): 45 s on 16 vCPUs (AMD EPYC).", "r²SCAN single point in VASP, with Bader's charges by critic2 (140 atoms): 178 s on 32 vCPUs (AMD EPYC).", "single points in VASP (r²SCAN, HSE06), 2 runs (139 to 140 atoms): 626 to 819 s each on 32 vCPUs (AMD EPYC, Intel Xeon).", "single points of a free atom or molecule in VASP, in several spin states (r²SCAN, HSE06) (1 atoms): 55 s on 16 vCPUs (AMD EPYC)."]}